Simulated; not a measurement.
{"formula": "K2WBr4Cl2", "space_group": "C2/m", "property": "band gap", "method": {"name": "HSE06, without phonons or spin–orbit coupling", "program": "dft", "known_error": "In our one test on a magnet of a 4d or 5d metal HSE06's gap was about 2 eV wider than the measured one, and in 44 magnetic insulators of 3d metals it missed by 0.7 eV on average."}, "notes": ["Whether the gap is direct is judged in the zone of the magnetic cell, which is twice as large as the crystal's primitive cell and folds its bands.", "Spin–orbit coupling, which is left out, may change this gap.", "An atomic sphere holds only a third to three quarters of a 4d or 5d ion's spin.", "The remaining notes are on the crystal's structure and ground state.", "The magnetic orders were compared without spin–orbit coupling, which is strong on W, and can change which is lowest.", "r²SCAN+U+rVV10 can choose the wrong magnetic order, or give one to a crystal that really has none."], "caution": "The crystal's structure or ground state is in some doubt; see the notes after the results.", "structure": {"cell": {"a": 12.202, "b": 7.336, "c": 7.517, "beta": 128.8}, "sites": [["K", "4i", 0.2487, 0, 0.7727], ["W", "2a", 0, 0, 0], ["Br", "8j", 0.0319, 0.2451, 0.2723], ["Cl", "4i", 0.2456, 0, 0.1948]], "relaxed_in": "r²SCAN+U+rVV10 (U = 3 eV on W)", "starting_structure": "a calculated one, made by putting other elements into a structure from the Materials Project or the Crystallography Open Database and relaxing it with the learned potential PET-OMat"}, "values": {"band_gap_eV": 1.22, "gap_type": "indirect", "least_direct_gap_eV": 1.5, "band_gap_with_spin_orbit_eV": null, "sizes_of_the_largest_moments_within_atomic_spheres_μB": {"W": 1.21}}, "ground_state": {"method": "r²SCAN+U+rVV10", "program": "dft", "energy_above_hull_meV_per_atom": 1, "band_gap_eV": 1.47, "band_gap_with_spin_orbit_eV": 1.46, "magnetic_order": "antiferromagnetic"}, "notes_on_the_results": {"notes": ["HSE06 with spin–orbit coupling isn't set up here for magnets. The change that the coupling makes in r²SCAN+U+rVV10 would leave a gap of 1.20 eV, but what it does to this partly filled shell there needn't hold in HSE06.", "The remaining notes are on the crystal's structure and ground state.", "The gap in r²SCAN+U+rVV10 may be too narrow, but a U on Mo or W can also open a gap in a crystal that is really a metal."]}, "run_times": {"this_property": ["HSE06 single point with band energies, 2 runs (18 atoms, 18 k-points, bands at 6 k-points, spin-polarised): 81 to 95 s each on 32 vCPUs (Intel Xeon).", "PBEsol+U single point, 2 runs (18 atoms, 4 k-points, spin-polarised): 6 to 27 s each on 4 vCPUs.", "PBEsol+U search for the lowest filling of the orbitals (18 atoms, 4 k-points, spin-polarised, light settings): 2.4 min on 4 vCPUs (Intel Xeon).", "Together these used 1.8 vCPU-hours."]}}